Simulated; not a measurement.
{"formula": "LaRhCuSn2", "space_group": "P2_1/m", "property": "orbital make-up of the electronic states", "method": {"name": "r²SCAN, with Löwdin's projections of the states", "program": "our DFT code", "known_error": "In our tests on 61 crystals, our DFT code and VASP agreed within 0.05 eV on a centre and 1 point on a share nine times in ten, but another choice of orbitals often changes a share by 10 to 60% of itself, and typically moves a centre by 0.1 eV, or by 0.3 for an early metal's d and 0.7 for a metal's p."}, "notes": ["Our DFT code projects the states on free atoms' orbitals, made orthogonal by Löwdin's method, and our own script averages over energy, so counts and shares are approximate.", "A shell's centre is the mean energy of the middle 80% of its filled states, over all its element's atoms, and its marks are the means around their 10% and 90% points. Its count includes its share of the bonds, so a formally empty shell has one too.", "Energies are from the Fermi level, and states are counted down to −12 eV, or −17 for La 5d, Sn 5s and Sn 5p. A shell may have gaps between its marks, so its centre is a mean and needn't be a level. Weight in a distant band can pull a mark far out, and the centre too.", "Densities of states are of both spins, and are converged to about 5%, except beside narrow peaks and in dips. Those at the Fermi level are averaged over about 0.1 eV, so beside a steep edge they take in its tail.", "The rest of the states lies in shells that aren't named, such as most elements' outer s, or in no orbital, as between the atoms. Most metals' empty p shells aren't projected on, so their neighbours' counts and shares take in part of that weight.", "The d shell of La is wide enough to take in part of the neighbours' states, so its weight in the filled states and at the Fermi level can be too high.", "The f shell of La is empty in the free atom, so its count is mixed in from other states, and its weight in the filled states and at the Fermi level depends much on the projection.", "These states are calculated without spin–orbit coupling, which would split Sn 5p."], "values": {"filled_shells": {"La 5d": {"electrons_per_atom": 2.1, "centre_eV": -2.23, "lower_mark_eV": -6.7, "upper_mark_eV": -0.3}, "La 4f": {"electrons_per_atom": 0.2, "centre_eV": -1.52, "lower_mark_eV": -4.4, "upper_mark_eV": -0.2}, "Rh 4d": {"electrons_per_atom": 8.5, "centre_eV": -2.36, "lower_mark_eV": -4.1, "upper_mark_eV": -1.0}, "Cu 3d": {"electrons_per_atom": 9.7, "centre_eV": -3.13, "lower_mark_eV": -3.8, "upper_mark_eV": -2.4}, "Sn 5s": {"electrons_per_atom": 1.4, "centre_eV": -7.71, "lower_mark_eV": -9.3, "upper_mark_eV": -3.3}, "Sn 5p": {"electrons_per_atom": 2.8, "centre_eV": -2.81, "lower_mark_eV": -5.4, "upper_mark_eV": -0.5}}, "states_at_the_fermi_level_per_eV_per_atom": 0.49, "mean_states_per_eV_per_atom_in_ranges_from_the_fermi_level": {"−1.5 to 0 eV": 0.65, "−0.3 to 0 eV": 0.53, "0 to 0.3 eV": 0.45, "0 to 1.5 eV": 0.38}, "shares_at_the_fermi_level_percent": {"Sn 5p": 33, "La 5d": 28, "Rh 4d": 20, "La 4f": 4, "Cu 3d": 4, "Sn 5s": 3, "the rest": 8}, "states_at_the_fermi_level_per_eV_per_atom_of_its_element": {"La 5d": 0.69, "La 4f": 0.1, "Rh 4d": 0.49, "Cu 3d": 0.096, "Sn 5s": 0.039, "Sn 5p": 0.4}}, "structure": {"cell": {"a": 4.553, "b": 4.525, "c": 10.575, "beta": 91.04}, "sites": [["La", "2e", 0.2395, 0.25, 0.2434], ["Rh", "2e", 0.256, 0.25, 0.6283], ["Cu", "2e", 0.7909, 0.25, 1], ["Sn", "2e", 0.2789, 0.25, 0.8739], ["Sn", "2e", 0.7508, 0.25, 0.5006]], "relaxed_in": "r²SCAN", "starting_structure": "a calculated one from the Open Quantum Materials Database"}, "ground_state": {"method": "r²SCAN", "program": "our DFT code", "energy_above_hull_meV_per_atom": 9, "magnetic_order": "none"}, "notes_on_the_results": {"notes": ["Within 1.5 eV of the Fermi level the density of states, per eV and atom and averaged over about 0.1 eV, is highest (0.74) at −0.60 eV. Within 1.5 eV of the Fermi level it is lowest (0.32) at +1.25 eV."]}, "run_times": {"this_property": ["Our DFT code, r²SCAN single point with density of states (10 atoms, 256 k-points, 1,575-point k-mesh for the density of states): 52 s on 16 vCPUs (AMD EPYC)."]}}